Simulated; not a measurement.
{"formula": "BaH4I2O10·2H2O", "space_group": "C2/c", "property": "Bader charges", "method": {"name": "r²SCAN, with Bader's analysis of the density", "program": "our DFT code", "known_error": "In our tests on over 100 crystals, our DFT code's and VASP's mean charges of an element differed by 0.01 e in the median, and by about 0.3 e at most, in perchlorates, where our DFT code's match a calculation with all the electrons."}, "notes": ["Sites are numbered by element in the order of the structure's list, and are given only where an element's atoms differ by 0.05 e or more.", "A Bader charge is not an oxidation state: in a salt it's usually smaller, and in an alloy it also counts how the atoms share the space.", "Our own script averages the atoms' charges, and gives any maximum of the density on a bond between two like atoms of a non-metal or metalloid to those atoms.", "The values leave out spin–orbit coupling.", "The remaining notes are on the crystal's structure and ground state.", "The gap in r²SCAN is typically 20 to 30% too narrow, by our tests."], "structure": {"cell": {"a": 12.757, "b": 7.978, "c": 9.471, "beta": 94.37}, "sites": [["Ba", "4e", 0, 0.063, 0.25], ["H", "8f", 0.0075, 0.284, 0.9641], ["H", "8f", 0.1181, 0.1995, 0.9959], ["H", "8f", 0.1241, 0.502, 0.6042], ["H", "8f", 0.1985, 0.2544, 0.7822], ["I", "8f", 0.2141, 0.3959, 0.3965], ["O", "8f", 0.044, 0.1767, 0.9721], ["O", "8f", 0.1025, 0.44, 0.515], ["O", "8f", 0.1192, 0.3761, 0.2473], ["O", "8f", 0.171, 0.1666, 0.7135], ["O", "8f", 0.1915, 0.1511, 0.4328], ["O", "8f", 0.244, 0.1106, 0.1047]], "relaxed_in": "r²SCAN", "starting_structure": "a calculated one from the Materials Project"}, "values": {"mean_charges_e": {"Ba": 1.73, "H": 0.64, "I": 3.59, "O": -1.17}, "charges_of_unlike_sites_e": {"O1": -1.26, "O2": -1.17, "O3": -1.14, "O4": -1.19, "O5": -1.11, "O6": -1.15}, "mean_basin_volumes_Å3": {"Ba": 24.2, "H": 1.7, "I": 8.8, "O": 15.2}}, "ground_state": {"method": "r²SCAN", "program": "our DFT code", "energy_above_hull_meV_per_atom": 48, "magnetic_order": "none"}, "run_times": {"this_property": ["Our DFT code, r²SCAN single point with Bader charges (46 atoms, 84 k-points): 20 s on 16 vCPUs (AMD EPYC)."]}}